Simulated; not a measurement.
{"formula": "GaAlSb2", "space_group": "P-4m2", "property": "electronic permittivity and Born charges", "method": {"name": "HSE06 perturbation theory, with the ions held, on the structure from r²SCAN+rVV10", "program": "dft", "known_error": "In our tests of HSE06 on 19 crystals without moments, the electronic permittivity was typically 2% from the measured one, and at worst 35% too low."}, "notes": ["The indices and the reflectance, at normal incidence, hold well below the gap and above the vibrations, and the polarisability is by Clausius and Mossotti's relation.", "Tensors have x along a and y in the plane of a and b, and a Born tensor is that of the atom at its site's listed position, with a row for each direction of the field.", "The structure's stability wasn't tested in HSE06.", "The values leave out spin–orbit coupling.", "The remaining notes are on the crystal's structure and ground state.", "Without spin–orbit coupling, a narrow gap in r²SCAN+rVV10 of a compound of Sb, Te, Hg or Tl can be too wide as well as too narrow.", "With spin–orbit coupling a gap in r²SCAN+rVV10 is usually too narrow, so it needn't be nearer the real one than the gap without."], "caution": "Some of these results are doubtful; see the notes after them.", "values": {"electronic_permittivity": 11.7, "refractive_index": 3.42, "principal_refractive_indices": [3.416, 3.416, 3.416], "birefringence": 0.0, "reflectance_below_the_gap": 0.299, "electronic_polarisability_Å3_per_formula_unit": 21.5, "electronic_permittivity_tensor": [[11.7, 0, 0], [0, 11.7, 0], [0, 0, 11.7]], "born_charges_e": [{"site": "Ga", "mean": 1.93, "tensor": [[1.95, 0, 0], [0, 1.95, 0], [0, 0, 1.89]]}, {"site": "Al", "mean": 1.7, "tensor": [[1.66, 0, 0], [0, 1.66, 0], [0, 0, 1.79]]}, {"site": "Sb", "mean": -1.82, "tensor": [[-1.78, 0, 0], [0, -1.83, 0], [0, 0, -1.84]]}]}, "structure": {"cell": {"a": 4.338, "c": 6.129}, "sites": [["Ga", "1a", 0, 0, 0], ["Al", "1c", 0.5, 0.5, 0.5], ["Sb", "2g", 0, 0.5, 0.2487]], "relaxed_in": "r²SCAN+rVV10", "starting_structure": "an ordered model of a disordered alloy, made by putting other elements into a structure from the Materials Project or the Crystallography Open Database and relaxing it with the learned potential PET-OMat"}, "ground_state": {"method": "r²SCAN+rVV10", "program": "dft", "energy_above_hull_meV_per_atom": 4, "magnetic_order": "none"}, "notes_on_the_results": {"notes": ["Where the gap without exact exchange is narrow or closed, as it is here, HSE06's electronic permittivity can be far off."]}, "run_times": {"this_property": ["HSE06 single point (4 atoms, 64 k-points): 9 s on 16 vCPUs (AMD EPYC).", "HSE06 DFPT permittivity and Born charges with their ground state (4 atoms, 64 k-points): 2.0 min on 16 vCPUs (AMD EPYC).", "HSE06 DFPT permittivity and Born charges with their ground state (4 atoms, 256 k-points, 1,152-point non-uniform k-mesh for the field's response in a reduced basis, 3×3×3 k-mesh for the exact exchange in that response): 6.8 min on 32 vCPUs (AMD EPYC).", "Together these used 4.2 vCPU-hours."]}}